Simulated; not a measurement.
{"formula": "K2CaNpTe4", "space_group": "P2/m", "property": "refractive index and optical absorption", "method": {"name": "r²SCAN+rVV10 by independent particles, moved to HSE06's gap, without excitons, local fields, phonons or spin–orbit coupling", "program": "dft", "known_error": "We have no test on magnets, and in our tests on 54 other crystals with direct gaps over 1.2 eV, it missed the refractive index measured below the gap by 3% on average."}, "notes": ["In a magnet one shift for all transitions is crude, and those within an ion's own shell, which colour many such crystals, are missing. With Np, spin–orbit coupling could lower the edge by anything from almost nothing to about 1.2 eV, and no value from this spectrum is corrected for that. If p, d or f levels of Np and Te form a band edge, spin–orbit coupling mixes them, which can brighten a weak or forbidden transition, though not one that parity forbids, and can shrink the spread between polarisations. r²SCAN+rVV10 misplaces the f levels of Np, so the transitions from or to them are unreliable.", "Spin–orbit coupling, which is left out, splits a partly filled f shell, and may change the gap and this spectrum markedly.", "The onsets share the error of HSE06's gap. We have no test on such magnets, and in our tests on four magnetic dioxides of actinides HSE06 missed the measured gap by 0.3 eV on average.", "The remaining notes are on the crystal's structure and ground state.", "A partly filled 5f shell has several states in r²SCAN, and a calculation can end in one that is up to 0.1 eV per atom above the lowest, with another gap and another ranking of the magnetic orders.", "The ground state's moments on neptunium are the spins alone, without the orbital moments that spin–orbit coupling brings. The real moments on neptunium, and their order, may be quite different, or they may vanish.", "With moments on an open 5f shell, the gap in r²SCAN+rVV10 was typically one to two thirds of HSE06's in our tests, both without spin–orbit coupling, which may narrow them.", "With spin–orbit coupling a gap in r²SCAN+rVV10 is usually too narrow, so it needn't be nearer the real one than the gap without.", "r²SCAN+rVV10 can choose the wrong magnetic order, or give one to a crystal that really has none."], "caution": "The crystal's structure or ground state is in some doubt; see the notes after the results.", "structure": {"cell": {"a": 7.827, "b": 4.556, "c": 8.465, "beta": 107.81}, "sites": [["K", "1a", 0, 0, 0], ["K", "1e", 0.5, 0.5, 0], ["Ca", "1f", 0, 0.5, 0.5], ["Np", "1g", 0.5, 0, 0.5], ["Te", "2m", 0.2502, 0, 0.712], ["Te", "2n", 0.2712, 0.5, 0.2883]], "relaxed_in": "r²SCAN+rVV10", "starting_structure": "a calculated one from the Alexandria database"}, "values": {"refractive_index_at_long_wavelengths": 2.53, "electronic_permittivity": 6.38, "refractive_index_at_589_nm": 2.69, "refractive_index_at_589_nm_by_polarisation": {"at 37° from a": 2.49, "at 19° from c": 2.66, "along b": 2.92}, "birefringence_at_long_wavelengths": 0.268, "birefringence_at_589_nm": 0.424, "abbe_number": null, "onset_of_direct_absorption_at_1_per_μm_eV": 1.58, "onset_above_band_gap_eV": 0.31, "onset_of_direct_absorption_at_10_per_μm_eV": 1.78, "direct_absorption_at_589_nm_per_μm": 13, "efficiency_of_an_ideal_solar_cell_0.5_μm_thick_by_direct_absorption_percent": 24.4}, "ground_state": {"method": "r²SCAN+rVV10", "program": "dft", "energy_above_hull_meV_per_atom": 0, "magnetic_order": "antiferromagnetic"}, "notes_on_the_results": {"notes": ["Every transition is moved up by 0.45 eV, which makes the least direct gap 1.27 eV, as in HSE06. That is also its band gap, to within 0.02 eV.", "The transition across r²SCAN+rVV10's least direct gap is forbidden or nearly so: its Kane energy 2|p|²/m is under 0.01 eV. The first transition at that point whose mean Kane energy is 1 eV or more lies 1.67 eV higher.", "Direct absorption that is under 1 per μm, but can still matter in a thick piece, begins at the least direct gap of 1.27 eV.", "Some polarisation reaches 1 per μm at 1.54 eV, and at 1.64 eV all of them do, a spread of 0.10 eV. The first polarisation lies nearly perpendicular to the bc plane and the last nearly perpendicular to the ab plane, 81° apart.", "Up to 8 eV, the mean ε₂, smoothed by 0.1 eV, has peaks of 3.2 at 1.9 eV, 5.8 at 4.1 eV and 8.1 at 6.2 eV.", "Light of 589 nm lies above the direct gap, so the index there is the real part of a complex one, which we haven't tested and which can change fast with the wavelength. The mean index doesn't rise from 656 nm to 486, where it is 2.72 and 2.72, so it has no Abbe number.", "Sunlight (AM1.5G) offers 36.9 mA/cm² above the band gap of 1.26 eV, of which a film 500 nm thick on a mirror, with no reflection at its front, absorbs 27.5. With only the radiative loss of a perfect absorber with that gap, a film's efficiency would be 24.4%.", "The remaining notes are on the crystal's structure and ground state.", "The ground state's band edges weren't searched for again with spin–orbit coupling, so its gap with that may be too wide."]}, "run_times": {"this_property": ["HSE06 single point with band energies, 2 runs (32 atoms, 4 k-points, bands at 6 k-points, spin-polarised): 33 to 38 min each on 32 vCPUs.", "PBEsol+U single point (32 atoms, 4 k-points, spin-polarised): 15 min on 4 vCPUs (AMD EPYC).", "PBEsol+U search for the lowest filling of the orbitals, with its SCF unconverged (32 atoms, 4 k-points, spin-polarised, light settings): 4.3 min on 4 vCPUs (AMD EPYC).", "r²SCAN+rVV10 single point with independent-particle optics, with its SCF unconverged (32 atoms, 40 k-points, 262 empty bands, spin-polarised): 9.7 min on 32 vCPUs (Intel Xeon).", "r²SCAN+rVV10 single point with independent-particle optics, with its SCF unconverged (32 atoms, 40 k-points, 1 k-point for the optics, 122 empty bands, spin-polarised): 21 min on 16 vCPUs (Intel Xeon).", "r²SCAN+rVV10 single point with independent-particle optics, 2 runs (32 atoms, 40 k-points, spin-polarised): 21 min (1 k-point for the optics, 122 empty bands) and 2.1 h (262 empty bands, k·p interpolation between the k-points) on 32 vCPUs (Intel Xeon).", "Together these used 129 vCPU-hours."]}}